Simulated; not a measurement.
{"formula": "Mg5ZnO6", "space_group": "C2/m", "property": "point defect", "of": {"defect": "Dy on Zn's site"}, "method": {"name": "r²SCAN supercell at one k-point, searched from several starting structures in PBEsol, corrected for its size, and set against HSE06's band edges, with the 4f electrons of Dy held in the core, as many as Dy³⁺ has", "program": "VASP 6.6.1, with our DFT code for the band edges and the permittivity, and pydefect 0.10.1 for the correction", "known_error": "This sort of defect wasn't checked systematically, but donors' levels deeper than 0.1 eV were 0.4 eV from measured ones on average, and anion vacancies' 0.6 eV; any level at which the 4f shell of Dy gains or loses an electron is missing, and so is any charge that needs one; formation energies were 0.5 eV off for Schottky and Frenkel pairs, nearly all in halides, and a like calculation of neutral oxygen vacancies was 0.8 eV off."}, "notes": ["Charges from +1 to −1 were calculated, in a supercell of 96 atoms whose images lie 10.3 Å apart. There, at one mean-value k-point, away from Γ, VASP relaxed ten defect structures with PBEsol, and then, with r²SCAN, the best at each charge that the defect held. A relaxation stops, often at its first step in the second functional, once it is predicted to gain under 4 meV more in the first or 8 meV in the second, and that gain is counted. One that runs out of steps may have up to 50 meV left. The size correction (after Kumagai and Oba) uses a static permittivity of 11.3 to 11.4 by axis.", "The remaining notes are on the crystal's structure and ground state.", "The gap in r²SCAN is typically 20 to 30% too narrow, by our tests."], "caution": "Some of these results are doubtful; see the notes after them.", "values": {"host_band_gap_eV": 5.5, "stable_charges": [1, 0], "transition_levels": [{"charges": "+1/0", "above_valence_band_eV": 5.46, "below_conduction_band_eV": 0.04, "kind": "shallow donor"}], "formation_energy_with_fermi_level_at_valence_band_top_eV": {"+1": -1.53, "0": 3.93}, "formation_energy_with_fermi_level_in_mid_gap_eV": 1.22, "growth_for_these_energies": {"favours_the_defect": "most", "chemical_potentials_from_elements_at_0_K_eV": {"Dy": -4.87, "Zn": 0.0}, "in_equilibrium_with": ["the phases into which the crystal would decompose, in its place", "elemental Zn", "solid ZnO from the Materials Project", "solid Dy₂O₃ from the Materials Project"]}}, "structure": {"cell": {"a": 5.164, "b": 8.94, "c": 5.163, "beta": 109.51}, "sites": [["Mg", "2a", 0, 0, 0], ["Mg", "4g", 0, 0.3346, 0], ["Mg", "4h", 0, 0.1669, 0.5], ["Zn", "2d", 0, 0.5, 0.5], ["O", "4i", 0.2467, 0, 0.7535], ["O", "8j", 0.2472, 0.1687, 0.2479]], "relaxed_in": "r²SCAN", "starting_structure": "a calculated one from the Alexandria database"}, "ground_state": {"method": "r²SCAN", "program": "our DFT code", "energy_above_hull_meV_per_atom": 15, "magnetic_order": "none"}, "notes_on_the_results": {"notes": ["Aligned by the mean electrostatic potential, HSE06's valence-band top lies 0.93 eV below r²SCAN's, and its conduction-band bottom 0.13 eV above r²SCAN's, whose gap is 4.44 eV with the supercell's settings. Unless it is said below, a deep level stays put while those edges move, so its depth changes by that edge's shift.", "The level (+1/0) is shallow: no deeper state of its electron was found by a search that began in PBEsol, and a hydrogen-like model with a calculated band mass of 0.35 free-electron masses binds it by roughly 0.037 eV.", "At a charge of +1, it has 6 O at 2.19 Å, where Zn had 6 O at 2.13 Å.", "These energies put the crystal 15 meV per atom above its competing phases of other formulas, which is within the functional's error, so it is taken as level with them, which narrows the chemical potentials' range or fixes them.", "The 4f electrons of Dy are held in the core, so any band edge, level or trapping that they would bring is left out. At a charge of −1 the extra electrons spread widely from each of the search's usual starting structures that settled in PBEsol, whose conduction band lies too low. So four distorted starting structures were relaxed again at a k-point where that band lies 1.03 eV higher. None gave a settled structure with those electrons localised in the gap. A DX centre isn't ruled out.", "O₂ is taken as no richer than at 1000 K and 1 bar, and all else is at 0 K. With the Fermi level less than 1.53 eV above the valence-band top its energy is below zero, so it would form until it had pushed the Fermi level back.", "Only the nearest neighbours are listed, so longer bonds may be left out. HSE06 often makes so wide a gap too narrow, by a few tenths of an eV or, in the widest, by over 2 eV, so levels may lie further from one edge or both than is given, and one just inside the true gap may be missed. The edges' error also passes into the formation energies of charged states, and of those with a shallow or localised carrier."]}, "run_times": {"this_property": ["Our DFT code, r²SCAN single point (12 atoms, 84 k-points): 6 s on 4 vCPUs (AMD EPYC).", "Our DFT code, HSE06 single point with band energies (12 atoms, 60 k-points, bands at 2 k-points): 35 s on 16 vCPUs (AMD EPYC).", "Our DFT code, r²SCAN single point with band energies (12 atoms, 192 k-points, bands at 4 k-points): 11 s on 4 vCPUs (AMD EPYC).", "Our DFT code, r²SCAN DFPT Γ-point phonons, permittivity and Born charges with their ground state (12 atoms, 84 k-points, further k-points of its own for the field's response): 22 s on 16 vCPUs (AMD EPYC).", "pydefect, finite-size charge corrections, 10 runs: 2 s each on 4 vCPUs (Intel Xeon), summing to 20 s.", "Its runs, timed or not, include those on the perfect crystal, and any on an element, but not those behind its hull of competing phases."]}}